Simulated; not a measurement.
{"formula": "SrRhCu", "space_group": "Imma", "property": "relaxed structure and formation energy", "method": {"name": "r²SCAN", "program": "dft", "known_error": "On alloys and other crystals with few anions or none in our tests, it missed measured formation enthalpies by 0.05 eV per atom and volumes by 1.5% on average. Its competing phases and elements may have used one too. Put on one zero, their energies agreed within 0.13 meV per atom in nine of ten, but about one magnetic run in fifty ended in another state."}, "notes": ["A learned potential took the relaxation's first steps, and DFT finished it. No distortion of lower symmetry was looked for, except any that an order of spins or orbitals brings, so the crystal may be unstable against one.", "The hull is built from a list of measured and predicted phases of these elements, in the same method. Most of those were relaxed by a learned potential and then loosely by DFT, which in a few left the potential's cell as it was.", "In our tests the cohesive energies of 22 transition metals missed by 0.4 eV per atom on average, and a compound carries its elements' errors in proportion.", "The states at the Fermi level are averaged over about 0.1 eV.", "The formation energy is relative to fcc Sr (ferromagnetic in r²SCAN, unlike the real metal; the moments lower that metal by about 8 meV per Sr atom), fcc Rh and fcc Cu.", "Our list of phases has no other structure of this formula, so none was compared."], "structure": {"cell": {"a": 5.273, "b": 5.582, "c": 7.54}, "sites": [["Sr", "4e", 0, 0.25, 0.6274], ["Rh", "4a", 0, 0, 0], ["Cu", "4c", 0.25, 0.25, 0.25]], "relaxed_in": "r²SCAN", "before_relaxation": {"source": "a calculated one from the Alexandria database", "space_group": "Imma", "cell": {"a": 5.359, "b": 5.607, "c": 7.646}, "sites": [["Sr", "4e", 0, 0.25, 0.6279], ["Rh", "4a", 0, 0, 0], ["Cu", "4c", 0.25, 0.25, 0.25]]}}, "values": {"formation_energy_eV_per_atom": -0.195, "energy_above_hull_meV_per_atom": 15, "cohesive_energy_eV_per_atom": 3.91, "band_gap_eV": 0.0, "states_at_fermi_level_per_eV_per_atom": 0.63, "unenhanced_sommerfeld_coefficient_mJ_per_K2_per_mol_of_atoms": 1.48, "density_g_per_cm3": 7.6, "volume_Å3_per_atom": 18.49, "magnetic_order": "none", "dimensions_of_bonding": 3, "is_polar": false, "nearest_neighbours_Å": {"Cu–Cu": 2.64, "Rh–Cu": 2.69, "Sr–Rh": 3.13}, "neighbours": {"Sr": "6 Rh (4 at 3.13 and 2 at 3.14 Å), 6 Cu (2 at 3.14 and 4 at 3.22 Å) and 4 Sr (2 at 3.22 and 2 at 3.39 Å)", "Rh": "4 Cu at 2.69 Å, 2 Rh at 2.79 Å and 6 Sr (4 at 3.13 and 2 at 3.14 Å) [icosahedron]", "Cu": "2 Cu at 2.64 Å, 4 Rh at 2.69 Å and 6 Sr (2 at 3.14 and 4 at 3.22 Å) [icosahedron]"}, "lowest_mixture_of_other_formulas": [{"formula": "Sr2Rh3Cu", "space_group": "R-3m", "share_of_atoms": 0.429, "formation_energy_eV_per_atom": -0.248, "structure_is_from": "Alexandria"}, {"formula": "SrRhCu4", "space_group": "Cmmm", "share_of_atoms": 0.286, "formation_energy_eV_per_atom": -0.145, "structure_is_from": "our own calculations"}, {"formula": "Sr2RhCu", "space_group": "R3m", "share_of_atoms": 0.286, "formation_energy_eV_per_atom": -0.218, "structure_is_from": "OQMD"}], "energy_above_that_mixture_meV_per_atom": 15}, "notes_on_the_results": {"notes": ["The relaxed crystal is itself among the listed phases, one from Alexandria.", "No lower state came from starting with parallel or opposed spins."]}, "run_times": {"relaxation_and_ground_state": ["The learned potential PET-MAD, first guess at the structure, which DFT may not use (6 atoms): 16 s on 4 vCPUs (AMD EPYC).", "r²SCAN single point, 10 runs: from 6 s (6 atoms, 300 k-points, light settings) to 28 s (12 atoms, 150 k-points, spin-polarised, light settings) on 4 vCPUs (AMD EPYC), summing to 2.4 min.", "r²SCAN single point, 2 runs (12 atoms, 192 k-points, spin-polarised, light settings): 14 to 24 s each on 16 vCPUs (AMD EPYC).", "r²SCAN relaxation (6 atoms, 7×7×7 k-mesh, 6 steps): 21 s on 4 vCPUs (AMD EPYC).", "r²SCAN single point with band energies (6 atoms, 400 k-points, bands at 326 k-points): 11 s on 16 vCPUs (AMD EPYC).", "Together these used 25 vCPU-minutes."]}}